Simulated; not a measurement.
{"formula": "RbPu2Br6", "space_group": "P-31m", "property": "magnetic ordering temperature, exchange couplings and magnons", "method": {"name": "r²SCAN+U (U = 1 eV on Pu) fit to collinear orders' energies, with a classical Monte Carlo", "program": "The DFT code and UppASD 6.0.2", "known_error": "Our tests had too few crystals with such spins to give its error."}, "notes": ["These values belong to the calculated collinear order, which may well not be the real one, and another order would have others.", "The couplings are from the energies of collinear orders, with the relaxed crystal held. 12 runs were made, in cells of up to 18 atoms. The k-meshes have 30 to 64 points. The order's distortion, which is averaged out of the structure, is left out of these runs too. It lowers the calculated order, so the model can understate that order's stability and its ordering temperature.", "The Curie–Weiss temperature is much rougher than an ordering temperature, and can have the wrong sign where couplings compete.", "With the same couplings, quantum spins S would have mean-field and Curie–Weiss temperatures (S + 1)/S times as large as these classical ones.", "With a U the couplings and magnons may still be too strong. Classical spins order too low, which can hide that in the temperature.", "The remaining notes are on the crystal's structure and ground state.", "In our tests, r²SCAN+U put plutonium's dihalides, Pu₂Cl₅ and Pu₂Br₅ 40 to 110 meV per atom below mixtures of the metal and the trihalide. That is doubtful, since a study of the phase diagram of Pu and PuCl₃ found no lower chloride (Los Alamos report LADC-5728).", "An order of f orbitals can distort a crystal far more here than it really does.", "r²SCAN+U can choose the wrong magnetic order, or give one to a crystal that really has none."], "caution": "Some of these results are doubtful; see the notes after them.", "values": {"curie_temperature_K": null}, "structure": {"cell": {"a": 7.678, "c": 7.323}, "sites": [["Rb", "1a", 0, 0, 0], ["Pu", "2d", "1/3", "2/3", 0.5], ["Br", "6k", 0.3715, 0, 0.2687]], "relaxed_in": "r²SCAN+U (U = 1 eV on Pu)", "starting_structure": "a calculated one from the Alexandria database"}, "ground_state": {"method": "r²SCAN+U", "program": "dft", "energy_above_hull_meV_per_atom": 0, "magnetic_order": "ferromagnetic", "kind_of_order_is_decided_in_this_method": false}, "notes_on_the_results": {"notes": ["Because of the f moments of Pu, none of the figures below is given as a value.", "They are fitted to E = −Σ J e·e over pairs of unit vectors, so a positive J favours parallel spins. There are 5 couplings, out to 8.9 Å, which take in those of longer bonds. Of the couplings, 2 are too small to tell from none, and taken as none. The fit misses the energies by 0.20 meV per spin, where those energies span 62 meV per spin. The spins are Pu 5.5 μB, by the orders' net moments. Spin–orbit coupling is left out, and the functional describes the f moments of Pu badly, so what follows may be far from the truth.", "The chief couplings in meV, each with the first atom's number of such neighbours: Pu–Pu +2.2 (3 at 4.43 Å), −0.31 (6 at 7.68 Å), +18.4 (3 at 8.87 Å).", "All of one atom's couplings add up to: Pu +59.8 meV.", "In the model this order is stable against every small turn, so no spiral, canting or other order lies lower.", "In a classical Monte Carlo (UppASD) it orders at 131 K, against 231 K in mean field. In one direction its order has next to no stiffness, since its layers or chains are hardly coupled or since couplings cancel, and a lone layer or chain of such spins never quite orders. So the Monte Carlo's figure is only an estimate: the temperature at which the order spreads across the finite sample that was simulated, or across one of its layers. Whether and where the real crystal orders would depend on its anisotropy and on quantum fluctuations, which are left out. The Curie–Weiss temperature is +231 K for these classical spins.", "Magnons, by UppASD's linear spin-wave theory without anisotropy: their band is 45 meV wide, and the long waves depend too much on distant couplings to be settled.", "The remaining notes are on the crystal's structure and ground state.", "The ground state's moments on plutonium are the spins alone, without the orbital moments that spin–orbit coupling brings. The real moments on plutonium, and their order, may be quite different, or they may vanish.", "The magnetic order is undecided, since the lowest states are too close to rank with confidence.", "An order of the f orbitals strains the crystal by up to 1.7% and shifts atoms by up to 0.06 Å, which is averaged out in the structure that is given."]}, "run_times": {"this_property": ["r²SCAN+U single point, 5 runs (spin-polarised): from 98 s (18 atoms, 32 k-points) to 3.3 min (9 atoms, 4×4×4 k-mesh) on 4 vCPUs, summing to 11 min.", "r²SCAN+U single point, 7 runs (18 atoms, spin-polarised): from 20 s to 1.9 min (both of those: 36 k-points) on 16 vCPUs, summing to 7.3 min.", "UppASD, classical Heisenberg Monte Carlo temperature scan with the model's ground state and spin waves (2 spins and 12 couplings per cell, supercells of some thousands of spins): 32 s on 16 vCPUs (AMD EPYC).", "Together these used 2.9 vCPU-hours."]}}